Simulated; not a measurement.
{"formula": "Mg5CdO6", "space_group": "C2/m", "property": "point defect", "of": {"defect": "Co on Mg's site", "site": ["Mg", "2a", 0, 0, 0]}, "method": {"name": "r²SCAN supercell at one k-point, searched from several starting structures in PBEsol, relaxed in VASP, given its energies by single points in our DFT code, corrected for its size, and set against HSE06's band edges", "program": "VASP 6.6.1 for the supercells' structures, with our DFT code for their energies, our DFT code for the band edges and the permittivity, and pydefect 0.10.1 for the correction", "known_error": "Twenty-nine levels of Ti to Cu, nearly all in tetrahedral semiconductors, were 0.2 eV from measured ones on average, but both in gaps of over 3.5 eV were 0.8 too high; formation energies were 0.5 eV off for Schottky and Frenkel pairs, nearly all in halides, and a like calculation of neutral oxygen vacancies was 0.8 eV off. All those tests but the oxygen vacancies' had VASP's energies for the supercells, and not our DFT code's. The cells weren't relaxed again in our DFT code, which would usually change the energies only slightly. A capture's relaxation and emission peak are more sensitive to that."}, "notes": ["Where Co has a partly filled d or f shell, its levels are less sure, since r²SCAN misplaces such a shell.", "The remaining notes are on the crystal's structure and ground state.", "The gap in r²SCAN is typically 20 to 30% too narrow, by our tests."], "caution": "Some of these results are doubtful; see the notes after them.", "values": {"host_band_gap_eV": 4.55, "stable_charges": [2, 1, 0, -1], "transition_levels": [{"charges": "+2/+1", "above_valence_band_eV": 0.72, "below_conduction_band_eV": 3.83}, {"charges": "+1/0", "above_valence_band_eV": 1.93, "below_conduction_band_eV": 2.62}, {"charges": "0/-1", "above_valence_band_eV": 4.27, "below_conduction_band_eV": 0.28}], "formation_energy_with_fermi_level_at_valence_band_top_eV": {"+2": -2.42, "+1": -1.7, "0": 0.23, "-1": 4.5}, "formation_energy_with_fermi_level_in_mid_gap_eV": 0.23, "growth_for_these_energies": {"favours_the_defect": "most", "chemical_potentials_from_elements_at_0_K_eV": {"Co": 0.0, "Mg": -3.56}, "in_equilibrium_with": ["the phases into which the crystal would decompose, in its place", "elemental Co", "solid MgO from the Materials Project", "solid Co₃O₄ from the Materials Project"]}, "unpaired_electrons": {"+2": 1, "+1": 0, "0": 3, "-1": 2}, "capture_of_a_carrier": {"charge_before": 2, "captures": "electron", "zero_phonon_line_eV": 3.83, "relaxation_energy_eV": 0.81, "mean_phonon_energy_meV": 70, "huang_rhys_factor": null, "classical_barrier_to_nonradiative_capture_eV": null, "emission_peak_if_radiative_eV": 3.02, "emission_width_at_300_K_eV": 0.6}}, "structure": {"cell": {"a": 5.284, "b": 9.145, "c": 5.275, "beta": 109.63}, "sites": [["Mg", "2a", 0, 0, 0], ["Mg", "4g", 0, 0.3331, 0], ["Mg", "4h", 0, 0.1675, 0.5], ["Cd", "2d", 0, 0.5, 0.5], ["O", "4i", 0.2371, 0, 0.7657], ["O", "8j", 0.2373, 0.1761, 0.2434]], "relaxed_in": "r²SCAN", "starting_structure": "a calculated one from the Alexandria database"}, "ground_state": {"method": "r²SCAN", "program": "our DFT code", "energy_above_hull_meV_per_atom": 55, "magnetic_order": "none"}, "notes_on_the_results": {"notes": ["Charges from +3 to −1 were calculated, in a supercell of 96 atoms whose images lie 10.6 Å apart. There, at one mean-value k-point, away from Γ, VASP relaxed 26 defect structures with PBEsol, and then, with r²SCAN, the best at each charge that the defect held. A relaxation stops, often at its first step in the second functional, once it is predicted to gain under 4 meV more in the first or 8 meV in the second, and that gain is counted. One that runs out of steps may have up to 50 meV left. The size correction (after Kumagai and Oba) uses a static permittivity of 12.3 to 13.0 by axis. Of three sites it is on the one that is lowest at a charge of +1, by 0.02 and 0.12 eV in PBEsol. Its other charges were started only there, and on another site its levels may differ.", "Aligned by the mean electrostatic potential, HSE06's valence-band top lies 0.81 eV below r²SCAN's, and its conduction-band bottom 0.11 eV above r²SCAN's, whose gap is 3.63 eV with the supercell's settings. Unless it is said below, a deep level stays put while those edges move, so its depth changes by that edge's shift.", "The formation energies and levels are from single points in our DFT code with r²SCAN, at the same k-point, on the structures that VASP relaxed: the perfect cell's and the defect's at charges of +3, +2, +1, 0 and −1. The elements' energies are our DFT code's too, as the chemical potentials are. The structures, the spins, the orbitals that decide which states count and the relaxation that follows a capture are VASP's. So are r²SCAN's own gap and band edges above.", "At a charge of +1, it has 6 O at 1.97 to 2.02 Å, where Mg had 6 O at 2.03 to 2.18 Å. At a charge of 0, with three unpaired electrons and 89% of the atoms' spin on one Co, it has 6 O at 2.04 to 2.22 Å, where Mg had 6 O at 2.03 to 2.18 Å. At a charge of +2, with one unpaired electron and 87% of the atoms' spin on one Co, it has 6 O at 1.91 to 1.96 Å, where Mg had 6 O at 2.03 to 2.18 Å. At a charge of −1, with two unpaired electrons and 94% of the atoms' spin on one Co, it has 6 O at 2.12 to 2.32 Å, where Mg had 6 O at 2.03 to 2.18 Å.", "These energies put the crystal 55 meV per atom above its competing phases of other formulas, so it is taken as level with them, which narrows the chemical potentials' range or fixes them.", "At a charge of +2 the defect can capture an electron from the conduction-band bottom, which frees 3.83 eV. The atoms then move, by 1.0 amu^½ Å in mass-weighted distance, and give 0.81 eV to phonons, so the emission peaks at 3.02 eV. Of that relaxation, 0.42 eV is the correction for the cell's size, mostly for the ions' polarisation beyond it. The motion and its forces are only those within the cell. By the forces that set off that motion, the phonons' mean energy is 70 meV. That makes the band 0.56 eV wide at half its height in the cold, and 0.60 eV at 300 K. The classical barrier to capture and the Huang–Rhys factor are too sensitive to the small forces that were left on the initial structure to be given. Any error in HSE06's gap passes into these energies. Stiff modes rule the phonons' mean energy, so a Huang–Rhys factor made from it would be a lower bound. This isn't the light of a transition within Co's own d or f shells, which wasn't calculated. In our tests in GaN, this method's emission peaks were 0.15 to 0.9 eV too low.", "These numbers aren't settled, and are only for information. With the Fermi level at the valence-band top, the formation energy came out at −2.30 eV at a charge of +3.", "O₂ is taken as no richer than at 1000 K and 1 bar, and all else is at 0 K. With the Fermi level less than 1.70 eV above the valence-band top, or less than 0.05 eV below the conduction-band bottom, its energy is below zero, so it would form until it had pushed the Fermi level back. No growth is in equilibrium with so unstable a crystal. Its own atoms' chemical potentials are on average 0.05 eV higher than those that are used, and one element's may be many times that, which would shift the formation energies, but not the levels.", "The level (+2/+1) lies inside r²SCAN's own valence band, and would leave the gap if it moved with that edge to HSE06's. Only the nearest neighbours are listed, so longer bonds may be left out. HSE06 often makes so wide a gap too narrow, by a few tenths of an eV or, in the widest, by over 2 eV, so levels may lie further from one edge or both than is given, and one just inside the true gap may be missed. The edges' error also passes into the formation energies of charged states, and of those with a shallow or localised carrier."]}, "run_times": {"this_property": ["Our DFT code, r²SCAN single point (12 atoms, 100 k-points): 6 s on 4 vCPUs (AMD EPYC).", "Our DFT code, HSE06 single point with band energies (12 atoms, 36 k-points, bands at 1 k-point): 17 s on 16 vCPUs (AMD EPYC).", "Our DFT code, r²SCAN single point with band energies (12 atoms, 180 k-points, bands at 4 k-points): 9 s on 4 vCPUs (AMD EPYC).", "Our DFT code, r²SCAN DFPT Γ-point phonons, permittivity and Born charges with their ground state (12 atoms, 100 k-points, further k-points of its own for the field's response): 24 s on 16 vCPUs (AMD EPYC).", "pydefect, finite-size charge corrections, 30 runs: 2 to 3 s each on 4 vCPUs, summing to 79 s.", "Our DFT code, r²SCAN single point, 6 runs (96 atoms, 1 k-point): from 72 s (charged cell) to 6.6 min (spin-polarised, charged cell) on 4 vCPUs (Intel Xeon), summing to 23 min.", "Its runs, timed or not, include those on the perfect crystal, and any on an element, but not those behind its hull of competing phases."]}}